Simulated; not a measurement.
{"formula": "InMoO4", "space_group": "P-3m1", "property": "large polarons", "method": {"name": "r²SCAN+U (U = 2.7 eV on Mo), by Fröhlich's model and Feynman's solution of it, from the band masses, the Born charges and the vibrations at Γ", "program": "dft", "known_error": "In our tests on six simple semiconductors and halides, the electrons' coupling lay within 20% of the value that follows from measurements in five (listed by Devreese, arXiv:cond-mat/0004497) and was half of it in CuCl (whose measured phonon we took from memory), and holes, edges of d or f bands and compounds of Pb, Bi or Po weren't tested."}, "notes": ["Spin–orbit coupling is left out. Where an edge is made of the levels of In, other than s levels, it can change that carrier's mass severalfold, and the other values change with the mass.", "Masses are in electron masses, at the polar phonons' energy from each band edge, and α is the Fröhlich coupling. The model leaves out short-range forces, which can trap a carrier whatever its α.", "Here k is in the reciprocal vectors of the cell that is given.", "The remaining notes are on the crystal's structure and ground state.", "In our tests on oxides, the gap in r²SCAN with a U missed measured ones by 0.5 eV on average, and was about as often too wide as too narrow."], "caution": "Some of these results are doubtful; see the notes after them.", "structure": {"cell": {"a": 5.861, "c": 7.31}, "sites": [["In", "1a", 0, 0, 0], ["In", "1b", 0, 0, 0.5], ["Mo", "2d", "1/3", "2/3", 0.2462], ["O", "2d", "1/3", "2/3", 1.0111], ["O", "6i", 0.1665, 0.8335, 0.3221]], "relaxed_in": "r²SCAN+U (U = 2.7 eV on Mo)", "starting_structure": "a calculated one from the Open Quantum Materials Database"}, "values": {"electron_frohlich_coupling": null, "electron_polaron_binding_meV": null, "electron_polaron_mass_m_e": null, "hole_frohlich_coupling": null, "hole_polaron_binding_meV": null, "hole_polaron_mass_m_e": null, "mean_longitudinal_polar_phonon_meV": null}, "ground_state": {"method": "r²SCAN+U", "program": "dft", "energy_above_hull_meV_per_atom": 157, "magnetic_order": "none"}, "notes_on_the_results": {"notes": ["A polar vibration is so soft that the coupling depends on small errors in the forces. The lowest polar one lies at 27 cm⁻¹, and its kinetic energy is 84% In. Adding (2.5 meV)² to the square of each vibration's energy changes the coupling by more than our limit of 8%.", "ε∞ is 3.46 and ε₀ is 19.0, and 1/ε∞ − 1/ε₀, as a mean over directions, is 0.236. The longitudinal polar modes that screen most lie between 6 and 117 meV. One mean stands for them only roughly. Of all this, only ε∞ counts as a value.", "Electrons, at a point near k = (0.45, 0, 0.34): the conductivity mass is 2.8, and α uses ⟨√m⟩² = 3.2. Summed over the polar modes, α is 11.62, and with a mean phonon of 24 meV the length √(ħ/2mω) is 7.0 Å. The polaron is bound by 417 meV, and its mass is 1300. With the band's anisotropy, the coupling is taken to add to the polaron's mass as α = 13.41 would in a round band. By direction and band, the masses run from about 1.8 to 10 or more, so one mass stands for them only roughly. The polaron's binding and mass are unsure, since so strongly coupled a carrier may well trap itself and hop, which a large polaron's model doesn't describe. None of these numbers for the electrons counts as a value, since they rest on that soft vibration.", "Holes, at A: the conductivity mass is 2.6, and α uses ⟨√m⟩² = 3.3. Summed over the polar modes, α is 11.63, and with a mean phonon of 25 meV the length √(ħ/2mω) is 6.8 Å. The polaron is bound by 423 meV, and its mass is 2600. With the band's anisotropy, the coupling is taken to add to the polaron's mass as α = 15.88 would in a round band. By direction and band, the masses run from about 1.1 to 7.1 or more, so one mass stands for them only roughly. The polaron's binding and mass are unsure, since so strongly coupled a carrier may well trap itself and hop, which a large polaron's model doesn't describe. None of these numbers for the holes counts as a value, since they rest on that soft vibration.", "The remaining notes are on the crystal's structure and ground state.", "Another structure of this formula, one from Alexandria in space group Cmmm, lies 149 meV per atom below the crystal."]}, "run_times": {"this_property": ["r²SCAN+U DFPT Γ-point phonons, permittivity and Born charges with their ground state (12 atoms, 4×4×4 k-mesh, further k-points of its own for the field's response): 48 s on 16 vCPUs (Intel Xeon).", "r²SCAN+U single point with band energies, 2 runs (12 atoms, 240 k-points): 11 s (bands at 197 k-points) and 14 s (bands at 56 k-points) on 16 vCPUs (Intel Xeon).", "r²SCAN+U single point with band energies, 3 runs (12 atoms, 240 k-points): from 12 s (bands at 1 k-point) to 21 s (bands at 6 k-points) on 4 vCPUs (Intel Xeon), summing to 51 s.", "Together these used 23 vCPU-minutes."]}}